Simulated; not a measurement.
{"formula": "Cu2Mn3O8", "space_group": "C2/m", "property": "effective masses", "method": {"name": "r²SCAN+U without spin–orbit coupling or phonons, as the bare bands' conductivity masses, averaged over each edge's carriers at 300 K", "program": "The DFT code and BoltzTraP2 26.3.1"}, "notes": ["A carrier's mass is the harmonic mean over directions.", "The distance to the next band is the least at one k-point, among the states within 0.1 eV of the edge.", "A density-of-states mass is that of one band with both spins which would hold as many carriers.", "The moments are held in their order, which a real crystal may have lost at 300 K. Another order, even of nearly the same energy, can halve or double a heavy mass.", "These masses can depend strongly on the U, and with the same U two codes differed by a quarter in one of our tests. Real carriers in such a crystal may hop as small polarons, which are left out.", "Coordinates of k are in the reciprocal axes of the conventional cell.", "The remaining notes are on the crystal's structure and ground state.", "r²SCAN binds monovalent Cu in oxides too weakly against divalent Cu and the metal, by about 0.1 eV for each Cu atom in our test against measurement. So it makes Cu₂O unstable against CuO and Cu, though the real one is stable.", "r²SCAN+U can choose the wrong magnetic order, or give one to a crystal that really has none."], "caution": "Some of these results are doubtful; see the notes after them.", "structure": {"cell": {"a": 12.413, "b": 5.632, "c": 4.925, "beta": 130.5}, "sites": [["Cu", "4i", 0.2812, 0, 0.6301], ["Mn", "2a", 0, 0, 0], ["Mn", "4h", 0, 0.2581, 0.5], ["O", "4i", 0.1008, 0, 0.8397], ["O", "4i", 0.3962, 0, 0.1791], ["O", "8j", 0.1183, 0.229, 0.3731]], "relaxed_in": "r²SCAN+U (U = 1.7 eV on Mn)", "starting_structure": "a calculated one from the Alexandria database"}, "values": {"electron_mass_mₑ": 2.1, "electron_masses_by_direction_mₑ": {"at 5° from a": 1.1, "along b": 2.6, "at 5° from the normal to the ab plane": 7.0}, "electron_density_of_states_mass_mₑ": 1.8, "effective_density_of_conduction_states_at_300_K_per_cm3": 5.8e+19, "conduction_bottom_at": "zone-boundary point k = (0, 0, 0.5)", "distance_to_the_next_conduction_band_of_its_spin_eV": 1.01, "distance_to_the_conduction_bottom_of_the_other_spin_eV": 1.64, "hole_mass_mₑ": 7.2, "hole_masses_by_direction_mₑ": {"at 4° from the normal to the bc plane": 5.4, "along b": 8.1, "at 4° from c": 9.2}, "hole_density_of_states_mass_mₑ": 9.4, "effective_density_of_valence_states_at_300_K_per_cm3": 7.2e+20, "valence_top_at": "near k = (0.06, 0.35, −0.21)", "distance_to_the_next_valence_band_of_its_spin_eV": 0.13, "distance_to_the_valence_top_of_the_other_spin_eV": 0.42}, "ground_state": {"method": "r²SCAN+U", "program": "dft", "energy_above_hull_meV_per_atom": 13, "magnetic_order": "ferrimagnetic"}, "notes_on_the_results": {"notes": ["HSE06 puts the valence top at Γ, so the holes' masses may differ from these.", "The gap of these bands, 0.23 eV, is well under HSE06's, 2.46, but HSE06 can overstate the gaps of such compounds, so either may be the nearer.", "The real crystal may be a metal, without these band edges.", "The remaining notes are on the crystal's structure and ground state.", "The crystal's relaxation moved far from the starting structure.", "The crystal has moments on Cu, which has no U, and in our tests on such compounds so narrow a gap in r²SCAN+U was typically a seventh of HSE06's."], "on_the_method": {"known_error": "We have no test on magnets or on bands as narrow as its holes', whose masses depend strongly on the functional and the U, and whose real carriers often hop as small polarons."}}, "run_times": {"this_property": ["r²SCAN+U single point with band energies, 6 runs (13 atoms, 320 k-points, spin-polarised): from 29 s (bands at 1 k-point) to 57 s (bands at 320 k-points) on 16 vCPUs (AMD EPYC), summing to 4.7 min.", "BoltzTraP2, band interpolation and Boltzmann transport (13 atoms, 4 bands, 515 irreducible k-points): 9 s on 4 vCPUs (AMD EPYC).", "Together these used 75 vCPU-minutes."]}}